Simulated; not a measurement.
{"formula": "Sc2NiSi", "space_group": "Amm2", "property": "electric field gradients and quadrupole couplings", "method": {"name": "r²SCAN", "program": "our DFT code", "known_error": "In our tests on 74 crystals, 83 quadrupole couplings of various elements lay typically 10% from the measured ones, and within 25% four times in five, though small ones can be far off."}, "notes": ["The gradients are for atoms at rest. Vzz is the tensor's principal value of largest size. A coupling is the size of eQVzz/h, for the isotope's tabulated quadrupole moment Q (Stone, IAEA, INDC(NDS)-0833, 2021). A site's number counts its element's sites in the structure's order.", "The gradient at Ni is less sure than the known error says. In our repeats of gradients over 0.3 × 10²¹ V/m² that passed our other checks, our DFT code's and VASP's sizes differed by over a quarter at 17 of 48 sites of Ni and 12 of 44 of Ir, against 4% of all others."], "caution": "Some of these results are doubtful; see the notes after them.", "values": {"sites": {"Sc1": {"Vzz_1e21_V_per_m2": 0.85, "asymmetry": 0.38, "Vzz_axis": "along a", "isotope": "45Sc", "quadrupole_coupling_size_MHz": 4.51, "highest_NQR_line_MHz": 0.952}, "Sc2": {"Vzz_1e21_V_per_m2": 0.77, "asymmetry": 0.33, "Vzz_axis": "along b", "isotope": "45Sc", "quadrupole_coupling_size_MHz": 4.1, "highest_NQR_line_MHz": 0.868}, "Ni": {"Vzz_1e21_V_per_m2": 5.52, "asymmetry": 0.31, "isotope": "61Ni", "quadrupole_coupling_size_MHz": 21.6, "highest_NQR_line_MHz": 11.0}, "Si": {"Vzz_1e21_V_per_m2": 2.69, "asymmetry": 0.05}}}, "structure": {"cell": {"a": 3.969, "b": 3.513, "c": 10.01}, "sites": [["Sc", "2a", 0, 0, 0], ["Sc", "2b", 0.5, 0, 0.2878], ["Ni", "2a", 0, 0, 0.7117], ["Si", "2b", 0.5, 0, 0.5739]], "relaxed_in": "r²SCAN", "starting_structure": "a calculated one from the Alexandria database"}, "ground_state": {"method": "r²SCAN", "program": "our DFT code", "energy_above_hull_meV_per_atom": 55, "magnetic_order": "none"}, "notes_on_the_results": {"notes": ["At Ni and Si, a coarser mesh of k-points may change the gradient by up to a quarter, or by 0.04 × 10²¹ V/m² where it is small.", "The remaining notes are on the crystal's structure and ground state.", "Another structure of this formula, one from Alexandria in space group P2_1/m, lies 21 meV per atom below the crystal."]}, "run_times": {"this_property": ["Our DFT code, r²SCAN single point with electric field gradients, 2 runs (4 atoms): 20 s (5,376 k-points) and 27 s (14,520 k-points) on 16 vCPUs."]}}